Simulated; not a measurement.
{"formula": "AgPdPtO4", "space_group": "Imma", "property": "Bader charges", "method": {"name": "r²SCAN, with Bader's analysis of the density", "program": "our DFT code", "known_error": "In our tests on over 100 crystals, our DFT code's and VASP's mean charges of an element differed by 0.01 e in the median, and by about 0.3 e at most, in perchlorates, where our DFT code's match a calculation with all the electrons."}, "notes": ["A Bader charge is not an oxidation state: in a salt it's usually smaller, and in an alloy it also counts how the atoms share the space.", "Our own script averages the atoms' charges, and gives any maximum of the density on a bond between two like atoms of a non-metal or metalloid to those atoms.", "The values leave out spin–orbit coupling.", "The remaining notes are on the crystal's structure and ground state.", "r²SCAN can choose the wrong magnetic order, or give one to a crystal that really has none."], "caution": "The crystal's structure or ground state is in some doubt; see the notes after the results.", "values": {"mean_charges_e": {"Ag": 0.75, "Pd": 1.21, "Pt": 1.59, "O": -0.89}, "mean_basin_volumes_Å3": {"Ag": 19.9, "Pd": 13.7, "Pt": 13.0, "O": 10.9}}, "structure": {"cell": {"a": 6.041, "b": 6.261, "c": 9.56}, "sites": [["Ag", "4e", 0, 0.25, 0.6456], ["Pd", "4c", 0.25, 0.25, 0.25], ["Pt", "4a", 0, 0, 0], ["O", "8h", 0, 0.0367, 0.2099], ["O", "8i", 0.2137, 0.25, 0.0065]], "relaxed_in": "r²SCAN", "starting_structure": "a calculated one from the Alexandria database"}, "ground_state": {"method": "r²SCAN", "program": "our DFT code", "energy_above_hull_meV_per_atom": 70, "magnetic_order": "antiferromagnetic"}, "notes_on_the_results": {"notes": ["The remaining notes are on the crystal's structure and ground state.", "Without a U, the gap in r²SCAN of a compound with moments on an open d shell can be several times too narrow."]}, "run_times": {"this_property": ["Our DFT code, r²SCAN single point with Bader charges (28 atoms, 96 k-points, spin-polarised): 57 s on 16 vCPUs (AMD EPYC)."]}}